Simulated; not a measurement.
{"formula": "Er2Ge2O7", "space_group": "P4_12_12", "property": "point defect", "of": {"defect": "Mg on Er's site"}, "method": {"name": "DD-RSH-CAM supercell at one k-point, with the atoms held where r²SCAN left them after a search in PBEsol, and corrected for its size", "program": "VASP 6.6.1, with our DFT code for the band gap and the permittivities, and pydefect 0.10.1 for the correction", "known_error": "Four deep acceptors' levels were 0.4 to 1.2 eV deeper than measured."}, "notes": ["Charges from +3 to −1 were calculated, in a supercell of 88 atoms whose images lie 9.6 Å apart. There, at one mean-value k-point, away from Γ, VASP relaxed 15 defect structures with PBEsol, and then, with r²SCAN, the best at each charge that the defect held. A relaxation stops, often at its first step in the second functional, once it is predicted to gain under 4 meV more in the first or 8 meV in the second, and that gain is counted. One that runs out of steps may have up to 50 meV left. The size correction (after Kumagai and Oba) uses a static permittivity of 10.1 to 11.7 by axis.", "This Mg has no valence electron left to give once the defect's charge is −1, so at +1 the further holes are on the host's atoms. Only the nearest neighbours are listed, so longer bonds may be left out.", "The remaining notes are on the crystal's structure and ground state.", "A real form can lie above another if it is made at high pressure or temperature. DFT can also misrank two forms, as r²SCAN puts rutile above anatase, and hcp Co above bcc.", "Er is calculated as trivalent, with its 4f electrons held in the core, so their moment and levels are left out. Its PAW file is pslibrary's, regenerated with an added f projector that was set by agreement with VASP.", "The gap in r²SCAN is usually too narrow, but the 4f levels that are left out, above all Pr's and Tb's, can really lie inside a wide gap, and make the real one narrower still."], "caution": "Some of these results are doubtful; see the notes after them.", "values": {"host_band_gap_eV": 7.56, "stable_charges": [1, 0, -1], "transition_levels": [{"charges": "+1/0", "above_valence_band_eV": 2.22, "below_conduction_band_eV": 5.33}, {"charges": "0/-1", "above_valence_band_eV": 2.68, "below_conduction_band_eV": 4.87}]}, "structure": {"cell": {"a": 6.754, "c": 12.304}, "sites": [["Er", "8b", 0.1265, 0.3546, 0.1145], ["Ge", "8b", 0.1005, 0.151, 0.6315], ["O", "4a", 0.8041, 0.8041, 0], ["O", "8b", 0.0342, 0.0778, 0.872], ["O", "8b", 0.0645, 0.6623, 0.179], ["O", "8b", 0.1432, 0.3192, 0.2942]], "relaxed_in": "r²SCAN", "starting_structure": "a measured one from the Crystallography Open Database"}, "ground_state": {"method": "r²SCAN", "program": "our DFT code", "energy_above_hull_meV_per_atom": 16, "magnetic_order_without_4f_moments": "none"}, "notes_on_the_results": {"notes": ["VASP then ran DD-RSH-CAM on four of the defect's structures and on the perfect cell, with the atoms held. Those are the states that were stable in r²SCAN or might become so, and the hybrid hasn't tested any other charge. The valence-band top is the perfect cell's highest level, moved by r²SCAN's step from its k-point to the true top, and the gap of 7.6 eV is DD-RSH-CAM's by our DFT code. The 4f electrons of Er are held in the core, so any band edge, level or trapping that they would bring is left out. DD-RSH-CAM's share of exact exchange falls from 100% at short range to 29% at long range, which is the inverse of the crystal's electronic permittivity, and is half way between at 0.3 Å.", "As the Fermi level rises through the gap, the defect's charge goes from +1 to 0, then −1. (+1/0) lies 2.22 eV above the valence-band top and 5.33 eV below the conduction-band bottom. (0/−1) lies 2.68 eV above the valence-band top and 4.87 eV below the conduction-band bottom.", "Counting from the valence-band top, the study from r²SCAN's energies, in HSE06's gap of 5.8 eV, has (+1/0) unsettled at 0.57 eV; (0/−1) at 1.66 eV. That puts (0/−1) 4.11 eV below HSE06's conduction-band bottom. That study's energy at a charge of 0 isn't plain r²SCAN's, whose self-interaction tends to spread a carrier. The trapped hole's energy is taken from its orbital, as calculated in the same structure without that carrier.", "At a charge of −1, it has 6 O at 2.08 to 2.39 Å, where Er had 7 O at 2.20 to 2.52 Å (of which 1 O is now 3.05 Å away). At a charge of 0, with one unpaired electron and 84% of the atoms' spin on one O, it has 6 O at 2.02 to 2.29 Å, where Er had 7 O at 2.20 to 2.52 Å (of which 1 O is now 3.02 Å away), and lies 0.3 Å off the site. At a charge of +1, it has 6 O at 2.02 to 2.39 Å, where Er had 7 O at 2.20 to 2.52 Å (of which 1 O is now 3.03 Å away), and lies 0.4 Å off the site, and one O atom has moved 1.0 Å off its site, and two O have formed a bond of 1.51 Å.", "At a charge of +1, DD-RSH-CAM leaves a force of 2.0 eV/Å, net of any in the perfect cell, on an atom, so that state might gain up to some tenths of an eV by relaxing. With self-interaction taken out, the study in r²SCAN traps a hole 1.66 eV from the valence-band top, at a charge of 0. Methods can differ by half an eV or more on such a carrier, even on one structure.", "In the study in r²SCAN, the last hole at a charge of +1 is bound hardly more deeply, if at all, than one that traps itself in the perfect crystal, which gains 0.91 eV with its self-interaction avoided. So it may belong or pass to the host, and that charge may not be stable. In our tests on nine oxides of Zn, Cd or main-group metals, DD-RSH-CAM's gap was always wider than the measured one, by 0.7 eV on average. So this gap may be too wide, and levels may lie nearer one edge or both than is given.", "The remaining notes are on the crystal's structure and ground state.", "The crystal lies 16 meV per atom above another structure of this formula, one built by analogy with a form of Ho₂Ge₂O₇, in space group Fd-3m."]}, "run_times": {"this_property": ["Our DFT code, r²SCAN DFPT permittivity and Born charges with their ground state (44 atoms, 16 k-points, 72-point k-mesh for the field's response in a reduced basis): 13 min on 16 vCPUs (Intel Xeon).", "Our DFT code, RPA@r²SCAN dielectric matrix at one q-point with its ground state (44 atoms, 2 k-points, 2,341 empty bands, 100 eV screening cutoff): 3.9 min on 16 vCPUs (Intel Xeon).", "Our DFT code, DD-RSH-CAM single point (44 atoms, 8 k-points): 2.9 min on 16 vCPUs (Intel Xeon).", "Our DFT code, r²SCAN single point (44 atoms, 16 k-points): 27 s on 4 vCPUs (Intel Xeon).", "Our DFT code, HSE06 single point (44 atoms, 8 k-points): 1.7 min on 16 vCPUs (Intel Xeon).", "Our DFT code, r²SCAN single point with band energies (44 atoms, 75 k-points, bands at 4 k-points): 20 s on 16 vCPUs (Intel Xeon).", "Our DFT code, r²SCAN DFPT Γ-point phonons, permittivity and Born charges with their ground state (44 atoms, 16 k-points, 72-point k-mesh for the field's response in a reduced basis): 38 min on 16 vCPUs (Intel Xeon).", "pydefect, finite-size charge corrections, 28 runs: 2 to 3 s each on 4 vCPUs (AMD EPYC), summing to 75 s.", "Its runs, timed or not, include those on the perfect crystal, and the semilocal search for the defect's structures."]}}